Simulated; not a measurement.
{"formula": "TiS2", "space_group": "R-3m", "property": "doping limits", "method": {"name": "r²SCAN+rVV10 supercells of the charged native defects, at one k-point, corrected for their size, and set against HSE06's band edges", "program": "VASP 6.6.1, with our DFT code for the band edges and the permittivity, and pydefect 0.10.1 for the correction", "known_error": "Where two crystals' limits differed by 0.75 eV or more, the one with the lower value had reached the higher measured carrier density in 26 of 26 p-type pairs, mostly against three oxides, and 36 of 47 n-type ones, and in wide gaps the limits can be too hopeful by 0.7 eV or more."}, "notes": ["The limits are from vacancies of Ti and S; interstitial Ti and S; the antisites S on Ti and Ti on S. Net charges are in brackets, with any spin. With its electrons paired, each is taken at its usual charges, or, if it has none, at growing charges of both signs, up to one that is too great for it, and beyond 4 only as far as its ions' full charges lead. Unpaired electrons are tried where one of those states has a level for them. A listed state needn't be the defect's stable one anywhere in the gap, and at a high charge may include carriers that the host traps beside it. The supercell has 48 atoms, and its images lie 10.1 Å apart. There, at one mean-value k-point, away from Γ, VASP relaxed 22 defect structures with PBEsol, and then, with r²SCAN+rVV10, each defect's best at each charge that it held. A relaxation stops, often at its first step in the second functional, once it is predicted to gain under 4 meV more in the first or 8 meV in the second, and that gain is counted. One that runs out of steps may have up to 50 meV left. The size correction (after Kumagai and Oba) uses a static permittivity of 6 to 130 by axis.", "A limit is the Fermi level at which the first of these native defects costs nothing, and says nothing of whether a dopant dissolves or is shallow."], "caution": "The crystal's structure or ground state is in some doubt; see the notes after the results.", "values": {"host_band_gap_eV": 0.66, "p_type_limit_above_valence_band_eV": 0.13, "n_type_limit_below_conduction_band_eV": -0.45, "growth_for_these_limits": "the best for each doping"}, "structure": {"cell": {"a": 3.41, "c": 18.91}, "sites": [["Ti", "3a", 0, 0, 0], ["S", "6c", 0, 0, 0.4076]], "relaxed_in": "r²SCAN+rVV10", "starting_structure": "a calculated one from the Materials Project"}, "ground_state": {"method": "r²SCAN+rVV10", "program": "our DFT code", "energy_above_hull_meV_per_atom": 27, "magnetic_order": "none"}, "notes_on_the_results": {"notes": ["Aligned by the mean electrostatic potential, HSE06's valence-band top lies 0.19 eV below r²SCAN+rVV10's, and its conduction-band bottom 0.31 eV above r²SCAN+rVV10's, whose gap is 0.16 eV with the supercell's settings. The chemical potentials are bounded by the crystal's competing phases, calculated in our DFT code with r²SCAN+rVV10 at 0 K. Any lower form of its own formula is ignored.", "p-type limit: 0.13 eV, counted from the valence-band top into the gap. With the Fermi level there, interstitial Ti (4+) costs nothing. By HSE06's edges that is too near the edge to tell whether p-type doping is hindered. This is in the growth that favours p-type doping most, with chemical potentials, counted from the elements at 0 K, of −4.11 eV for Ti and −0.18 eV for S, in equilibrium with solid TiS₃ from the Materials Project.", "In that growth, with the Fermi level at the valence-band top, the formation energies, in the order in which the donors would pin it, are −0.50 eV for interstitial Ti (4+), 1.18 eV for Ti on S (6+) and 0.90 eV for the S vacancy (2+). Interstitial Ti (4+) has 6 S at 2.46 to 2.56 Å.", "n-type limit: −0.45 eV, counted from the conduction-band bottom into the gap, and so inside the band. Only with the Fermi level there would the Ti vacancy (4−) cost nothing. This is in the growth that favours n-type doping most, with chemical potentials, counted from the elements at 0 K, of −4.06 eV for Ti and −0.20 eV for S, in equilibrium with solid Ti₁₃S₂₄ from the Materials Project.", "In that growth, with the Fermi level at the conduction-band bottom, the formation energy is 1.79 eV for the Ti vacancy (4−). Around the Ti vacancy (4−), its 6 nearest S (at first 2.42 Å away) move about 0.05 Å outwards.", "S on Ti (2+) and S on Ti (+) are left out, since each doesn't hold that charge here, and takes electrons from the valence band or from distant atoms. Ti on S (2+), Ti on S (4+), the S vacancy (2−), the S vacancy (−), interstitial S (2−), interstitial S (−), S on Ti (2−), S on Ti (−), Ti on S (2−) and Ti on S (−) are left out, since each doesn't hold that charge here, and gives electrons to the conduction band or to distant atoms. Whether a defect holds a charge was tested only in PBEsol or r²SCAN, so a state that is left out might be held with the Fermi level between r²SCAN's band edge and HSE06's. Both limits lie beyond r²SCAN's own band edges, so such a state could pin the Fermi level sooner.", "The remaining notes are on the crystal's structure and ground state.", "The crystal's relaxation moved far from the starting structure.", "The crystal lies 27 meV per atom above another structure of this formula, one from the Materials Project in space group P-3m1.", "In r²SCAN+rVV10, a gap as narrow as this crystal's is often half the real one, or less."]}, "run_times": {"this_property": ["Our DFT code, r²SCAN single point, 2 runs (3 atoms): 5 s (196 k-points) and 6 s (722 k-points) on 4 vCPUs (AMD EPYC).", "Our DFT code, r²SCAN single point with band energies, 3 runs (3 atoms, 432 k-points): from 5 s (bands at 8 k-points) to 7 s (bands at 214 k-points) on 4 vCPUs (AMD EPYC), summing to 17 s.", "Our DFT code, HSE06 single point with band energies (3 atoms, 256 k-points, bands at 1 k-point): 15 s on 16 vCPUs (AMD EPYC).", "Our DFT code, HSE06 single point (3 atoms, 256 k-points): 9 s on 16 vCPUs (AMD EPYC).", "Our DFT code, r²SCAN DFPT Γ-point phonons, permittivity and Born charges with their ground state (3 atoms, 722 k-points, 3,136-point k-mesh for the density and further k-points of its own for the field's response): 26 s on 16 vCPUs (AMD EPYC).", "pydefect, finite-size charge corrections, 26 runs: 2 to 4 s each on 4 vCPUs, summing to 83 s.", "Its runs, timed or not, include those on the perfect crystal, and any on an element, but not those behind its hull of competing phases."]}}